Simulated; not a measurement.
{"formula": "NdGaO3", "space_group": "Pnma", "property": "the electronic and static permittivities, Born charges and optical vibrations at Γ", "method": {"name": "the dielectric response, starting from the crystal as relaxed in r²SCAN", "program": "our DFT code", "run_in": "r²SCAN", "as_run": ["Our DFT code calculated the response to a field and the vibrations at Γ by perturbation theory in r²SCAN, for the relaxed crystal."], "by_quantity": ["birefringence: r²SCAN, of the electrons alone, at long wavelengths; in size", "refractive index: r²SCAN, of the electrons alone, at long wavelengths"], "in_general": "Perturbation theory gives the electronic permittivity and, except in most magnets, the Born charges. Where it can't take the ground state's functional, another stands in. Harmonic vibrations give the ions' part. Against measurements, r²SCAN's electronic permittivity was typically 5% off (HSE06's 2%), at worst 31% high or 66% low, and the top frequency 3%. Across 120 crystals, r²SCAN's static permittivity was typically 4% off below 20, and 21% above. Our DFT code gives the electrons' response and force constants. A repeat uses VASP. Our own scripts take slopes where runs give only forces or Berry phases, impose symmetry and sum rules, find the modes, and apply Gonze and Lee's formulas.", "caveats": ["Our PAW files hold the 4f electrons of Nd in the core, as those of a trivalent ion, so its 4f moments and levels are left out unless a method treats that shell by name."]}, "notes": ["Our DFT code calculated the response to a field and the vibrations at Γ by perturbation theory in r²SCAN, for the relaxed crystal."], "structure": {"cell": {"a": 5.516, "b": 7.721, "c": 5.433}, "sites": [["Nd", "4c", 0.0445, 0.25, 0.4893], ["Ga", "4a", 0, 0, 0], ["O", "4c", 0.4823, 0.25, 0.5802], ["O", "8d", 0.2117, 0.543, 0.7126]], "relaxed_in": "r²SCAN", "starting_structure": "a measured one from the Crystallography Open Database"}, "values": {"electronic_permittivity": 4.46, "static_permittivity": 20.2, "refractive_index": 2.112, "birefringence": 0.039, "lowest_optical_vibration_at_Γ_in_cm⁻¹": 94, "highest_vibration_at_Γ_without_the_longitudinal_shift_in_cm⁻¹": 695, "highest_vibration_at_Γ_with_the_longitudinal_shift_in_cm⁻¹": 695}, "notes_on_the_results": {"notes": ["Electronic permittivity ε∞, with the ions held: 4.46 along a, 4.38 along b and 4.54 along c, with a mean of 4.46. Well below the gap and above the vibrations, the mean gives a refractive index of 2.112, and the birefringence is 0.039.", "Born charges in e, as means over directions: Nd +4.06, Ga +3.34, O1 −2.47 (principal values −2.66, −2.66 and −2.08), O2 −2.46 (principal values −2.75, −2.40 and −2.25).", "Static permittivity, with the ions free and the cell held: 20.5 along a, 19.5 along b and 20.7 along c, with a mean of 20.2. Of the 15.8 that the ions add to the mean, 1.80 comes from the vibration at 281 cm⁻¹ (kinetic energy 62% O and 34% Ga), 1.71 from that at 272 cm⁻¹ (62% Ga and 38% O) and 1.70 from that at 286 cm⁻¹ (66% O and 28% Ga). The lowest vibration that adds 0.1 or more is at 120 cm⁻¹ (76% Nd and 21% Ga), and adds 0.17. The polar vibrations' mean frequency, weighted by what each adds and taken over inverse squares, is 239 cm⁻¹.", "Optical vibrations at Γ, without the longitudinal shift, run from 94 to 695 cm⁻¹, and number 57. The lowest one's kinetic energy is 89% Nd, and the highest one's 100% O. With the field that a long polar wave brings, the polar vibrations reach 649 cm⁻¹ at most, so the highest frequency is still the 695 of one that isn't polar."]}, "run_times": {"this_calculation": ["Our DFT code, r²SCAN DFPT Γ-point phonons, permittivity and Born charges with their ground state (20 atoms, 36 k-points, 144-point k-mesh for the field's response in a reduced basis): 14 min on 4 vCPUs (Intel Xeon 6975P-C)."]}}